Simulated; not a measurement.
{"formula": "Ba6Y2Ga4O15", "space_group": "P2/c", "property": "refractive index and optical absorption", "method": {"name": "r²SCAN by independent particles, moved to HSE06's gap, without excitons, local fields, phonons or spin–orbit coupling", "program": "dft", "known_error": "In our tests on 54 crystals with direct gaps over 1.2 eV, it missed the refractive index measured below the gap by 3% on average, while Abbe numbers were about a quarter too high, and absorption near the edge was often only half the measured."}, "notes": ["The remaining notes are on the crystal's structure and ground state.", "The gap in r²SCAN is typically 20 to 30% too narrow, by our tests."], "structure": {"cell": {"a": 7.956, "b": 5.973, "c": 18.48, "beta": 91.27}, "sites": [["Ba", "2e", 0, 0.2212, 0.25], ["Ba", "2f", 0.5, 0.1719, 0.25], ["Ba", "4g", 0.0268, 0.2508, 0.5904], ["Ba", "4g", 0.5005, 0.2546, 0.9209], ["Y", "4g", 0.2466, 0.2482, 0.4103], ["Ga", "4g", 0.2296, 0.2737, 0.7665], ["Ga", "4g", 0.2452, 0.2454, 0.0582], ["O", "2e", 0, 0.6976, 0.25], ["O", "4g", 0.048, 0.2666, 0.1092], ["O", "4g", 0.2325, 0.014, 0.5029], ["O", "4g", 0.2322, 0.4824, 0.9917], ["O", "4g", 0.2478, 0.0507, 0.8368], ["O", "4g", 0.2771, 0.457, 0.3094], ["O", "4g", 0.3113, 0.1675, 0.6828], ["O", "4g", 0.4671, 0.2556, 0.0903]], "relaxed_in": "r²SCAN", "starting_structure": "a calculated one from the Materials Project"}, "values": {"refractive_index_at_long_wavelengths": 1.87, "electronic_permittivity": 3.48, "refractive_index_at_589_nm": 1.9, "refractive_index_at_589_nm_by_polarisation": {"at 39° from a": 1.89, "along b": 1.89, "at 38° from c": 1.91}, "birefringence_at_long_wavelengths": 0.026, "birefringence_at_589_nm": 0.028, "abbe_number": 42, "onset_of_direct_absorption_at_1_per_μm_eV": 5.39, "onset_above_band_gap_eV": 0.06, "onset_of_direct_absorption_at_10_per_μm_eV": 6.36, "direct_absorption_at_589_nm_per_μm": 0, "efficiency_of_an_ideal_solar_cell_0.5_μm_thick_by_direct_absorption_percent": 0.0}, "ground_state": {"method": "r²SCAN", "program": "dft", "energy_above_hull_meV_per_atom": 0, "magnetic_order": "none"}, "notes_on_the_results": {"notes": ["Every transition is moved up by 0.98 eV, which makes the least direct gap 5.33 eV, as in HSE06. That is also its band gap.", "The transition across r²SCAN's least direct gap, at Γ, is allowed: its Kane energy 2|p|²/m is 1.29 eV, as a mean over polarisations. That is summed over the 2 transitions within about 0.03 eV of the lowest. Another strong transition lies only 0.06 eV higher, and isn't counted.", "The polarisations' onsets lie close together: their spread, from where one reaches 1 per μm to where all do, is 0.07 eV.", "Up to 12 eV, the mean ε₂, smoothed by 0.1 eV, has a peak of 5.3 at 8.0 eV.", "The onsets share the error of HSE06's gap. In our tests on crystals other than halides to which it gave 4 to 6 eV, HSE06 missed 14 measured band gaps by 0.4 eV on average, nearly always too narrow, and 28 edges of absorption by as much, either way."]}, "run_times": {"this_property": ["HSE06 single point with band energies (54 atoms, 8 k-points, bands at 4 k-points): 1.9 min on 32 vCPUs (AMD EPYC).", "r²SCAN single point with independent-particle optics (54 atoms, 24 k-points, 12-point k-mesh for the optics, 482 bands, k·p interpolation between the k-points): 1.7 min on 16 vCPUs (AMD EPYC).", "r²SCAN single point with independent-particle optics (54 atoms, 24 k-points, 1 k-point for the optics, 179 empty bands): 54 s on 16 vCPUs (AMD EPYC).", "Together these used 1.7 vCPU-hours."]}}